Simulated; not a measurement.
{"material": "amorphous SiO₂/largely crystalline HfO₂ with an oxide layer of 75% Al and 25% P", "family": "dipole layers between amorphous silica and largely crystalline hafnia", "design": {"dopant": "Al", "codopant": "P", "share": 25}, "added_cations_1e14_per_cm2": {"Al": 5.44, "P": 1.81}, "method": "Learned potentials made this structure. NEP89 quenched the two films, and PET-MAD relaxed them, and then, with every mass set to 25 u, melted the middle of the stack at 5000 K, held it at 3200 K for 4.5 ps, cooled it to 1400 K in 9 ps and then to 100 K, and relaxed it. r²SCAN at 500 eV (PAW, Γ point, dipole correction) then relaxed it for up to 12 steps, towards 0.12 eV/Å. Atoms tagged 0 stayed where the potentials put them, and those tagged 2 moved as one body. The undoped stacks' and crystalline oxides' values were calculated beforehand in the DFT code, with the same PAW files. A threshold shift is the vacuum step of a blank, which is the same stack with a layer of HfO₂, less this stack's. In trials with P alone, no chain of bonds joined the silica to the hafnia in 3 of 16 cells. The shift of such a cell is that of two separate faces with the oxide between them, and not of a bonded gate stack.", "check_against_measurements": "This method missed its check: for six elements, differences between mean shifts were 0.32 V off, where 0.25 was allowed and predicting no change gives 0.44. That supports a large change's direction, and not its size. The other quantities are unchecked. Measured with Al alone, in other stacks: +40 mV for each 10¹⁴/cm² (Suarez-Segovia et al., IEEE Electron Device Letters), and +0.12 V for 0.56 nm of its oxide (Zheng et al., IEEE Transactions on Electron Devices, 2022). No measured shift was compared for P.", "limits": "There is no silicon channel, gate metal or fixed charge, and the layer was put at the interface by hand. The potentials have no explicit long-range electrostatics. PET-MAD's energies favour large dipoles more than r²SCAN's do, so it probably exaggerates differences between layers. The slab's free faces can set its gap. The melt's height is fixed by an assumed volume for each oxide, which the added thickness mostly repeats.", "note": "This is one small glass. Its step scatters from glass to glass by 0.6 to 1.2 V, depending on the layer, so only the mean of many is a prediction. A state's shares are as the DFT code divides it among the atoms, and another division would give other shares.", "zero_of_the_shifts": "The blank only adds HfO₂ to HfO₂, which should shift nothing, yet its vacuum step lies 0.26 ± 0.05 V from that of the stack with no layer, for an unknown cause. So the zero of these shifts is unsure by about that much, and those from the blank were mostly more negative than the measured ones.", "threshold_shift_of_all_cells_V": {"mean": 0.041, "standard_error": 0.094, "cells": 127, "mean_from_the_stack_with_no_layer": 0.302}, "r2SCAN": {"vacuum_step_hafnia_less_silica_eV": -1.077, "slab_gap_eV": 4.001, "highest_filled_state_shares": {"Si": 0.0, "O": 0.94, "Hf": 0.05, "Al": 0.01, "P": 0.0}, "lowest_empty_state_shares": {"Si": 0.01, "O": 0.46, "Hf": 0.45, "Al": 0.08, "P": 0.0}, "threshold_shift_V": -0.945, "largest_force_left_eV_per_angstrom": 0.116, "dopants": {"Al": {"effective_coordination_number": 4.04, "oxygen_bond_angstrom": 1.805, "share_of_its_oxygens_on_Si": 0.23, "share_of_its_oxygens_on_Hf": 0.68}, "P": {"effective_coordination_number": 3.97, "oxygen_bond_angstrom": 1.543, "share_of_its_oxygens_on_Si": 0.25, "share_of_its_oxygens_on_Hf": 0.38}}, "Si_O_Si_bridges": 44, "oxygens_on_one_Si": 8, "O_O_bonds": 0}, "structure_from_the_learned_potentials": {"cell_angstrom": [10.5, 10.5, 29.0], "elements": "Si O Si O Si O Si Si O O O Si O Si O O O Si O O O O Si O Si O O O O Si O O O O O O Si Si Si Si Si O O O O O Si O O O O O O O O O Si O O O Si Si O O O Si O Si O O Si Si O O Hf Hf O O Hf O Hf O O O O Hf Hf O Hf O Hf O O Hf O O O O O Hf O Hf O O O O Hf O O O O Hf O O Hf O O Hf Hf O O Hf O Hf Hf O Hf O O O Hf O O O Hf O O O O O O Hf Hf O Al O O O Al O O O O Al O P O Al O O O O P O Al Al", "tags": "0101000011111101111111011001100100101110100001111000001000010100110100101212211221211221122211122111212111112212111122111222121212212212221212221111111111111111111111", "positions_angstrom": [[3.743, 9.258, 7.288], [5.893, 2.682, 10.74], [0.996, 9.025, 6.446], [5.434, 0.348, 10.182], [5.669, 6.847, 7.454], [3.729, 0.395, 7.501], [1.188, 6.043, 6.127], [9.689, 3.949, 5.896], [6.854, 9.072, 11.353], [3.162, 9.403, 11.209], [9.421, 1.733, 13.331], [10.434, 1.435, 9.673], [1.272, 7.941, 10.309], [3.721, 5.578, 11.505], [6.398, 7.084, 8.879], [9.224, 8.73, 10.043], [2.386, 0.663, 13.159], [9.374, 1.421, 14.929], [0.226, 4.727, 10.043], [9.254, 1.966, 10.692], [7.682, 3.56, 12.257], [1.033, 3.186, 12.327], [3.985, 4.706, 6.248], [0.51, 1.619, 15.321], [6.108, 10.461, 11.626], [5.349, 4.508, 5.322], [6.988, 3.467, 7.156], [1.21, 2.444, 9.785], [4.947, 10.379, 12.762], [10.188, 5.199, 8.561], [9.614, 4.097, 7.523], [3.166, 8.65, 13.684], [8.946, 6.193, 8.846], [3.477, 3.138, 6.487], [3.767, 6.874, 10.54], [4.702, 2.614, 8.568], [6.458, 4.073, 11.275], [8.3, 8.357, 11.344], [5.85, 1.733, 9.454], [4.295, 1.884, 7.184], [1.286, 3.716, 10.817], [2.595, 9.152, 6.139], [4.532, 5.652, 7.499], [8.241, 4.316, 5.19], [0.747, 9.041, 8.057], [2.748, 4.462, 10.876], [2.883, 8.188, 10.184], [7.877, 6.811, 11.132], [4.008, 4.289, 16.477], [8.18, 1.117, 6.152], [0.695, 7.567, 5.78], [9.844, 1.242, 8.161], [0.072, 10.287, 5.958], [0.232, 5.026, 5.309], [0.515, 0.016, 10.181], [2.716, 5.594, 5.723], [6.854, 4.629, 6.005], [5.634, 1.477, 6.372], [7.288, 1.22, 8.563], [7.273, 0.948, 12.158], [9.772, 1.103, 6.51], [8.42, 2.083, 12.086], [5.046, 8.304, 6.951], [3.22, 8.6, 8.681], [7.045, 4.748, 9.938], [7.562, 6.242, 9.655], [6.85, 6.189, 6.514], [0.266, 9.021, 9.609], [0.929, 5.877, 7.738], [10.278, 2.436, 5.712], [3.368, 9.998, 12.689], [7.044, 1.832, 7.067], [4.221, 8.249, 20.165], [3.032, 3.058, 21.797], [5.245, 1.287, 18.458], [1.784, 6.55, 23.384], [5.887, 4.804, 23.807], [2.788, 6.733, 15.287], [2.73, 10.127, 19.713], [0.637, 4.801, 23.81], [1.784, 3.052, 23.383], [1.598, 1.152, 20.202], [8.282, 3.051, 21.798], [4.141, 1.166, 20.199], [9.148, 9.897, 17.97], [9.695, 8.3, 22.279], [7.034, 3.052, 23.384], [3.044, 6.232, 12.879], [2.504, 2.829, 19.813], [0.639, 8.301, 23.804], [4.446, 8.304, 22.279], [5.561, 10.054, 21.994], [4.386, 5.116, 20.082], [8.004, 6.317, 19.633], [4.127, 6.683, 18.07], [0.639, 1.302, 23.806], [8.281, 6.555, 21.797], [4.172, 9.995, 18.224], [1.725, 8.369, 19.707], [5.384, 8.282, 18.523], [3.08, 4.806, 23.756], [0.288, 8.664, 18.297], [0.31, 6.549, 21.994], [6.622, 6.558, 18.061], [1.214, 6.582, 18.012], [6.6, 10.093, 17.711], [9.468, 8.256, 14.632], [1.767, 4.775, 19.772], [0.312, 3.052, 21.993], [3.03, 10.052, 21.796], [9.126, 6.185, 17.924], [9.696, 4.8, 22.28], [1.075, 2.771, 18.205], [6.942, 8.357, 19.799], [8.09, 10.125, 19.703], [5.245, 2.611, 15.131], [8.331, 1.306, 23.755], [1.782, 10.051, 23.381], [0.864, 6.343, 15.966], [9.508, 8.367, 20.007], [2.857, 3.222, 14.456], [9.696, 1.303, 22.28], [5.888, 1.302, 23.809], [7.032, 6.553, 23.382], [0.243, 4.704, 18.444], [3.081, 8.302, 23.754], [2.869, 6.55, 19.631], [3.08, 1.304, 23.749], [0.242, 8.33, 16.263], [8.328, 4.804, 23.752], [4.446, 4.804, 22.28], [9.501, 4.845, 20.109], [8.331, 8.303, 23.756], [8.28, 10.054, 21.798], [5.308, 4.703, 18.228], [5.56, 3.053, 21.995], [3.031, 6.553, 21.797], [5.889, 8.305, 23.806], [9.36, 6.359, 15.187], [0.308, 10.051, 21.994], [6.96, 4.915, 16.128], [4.448, 1.302, 22.278], [7.034, 10.053, 23.385], [5.56, 6.554, 21.992], [7.809, 2.749, 20.091], [0.96, 7.363, 13.836], [4.106, 3.014, 18.665], [1.398, 10.382, 17.88], [6.793, 3.201, 15.937], [9.133, 1.433, 20.134], [0.434, 4.555, 16.461], [7.055, 4.369, 19.542], [7.816, 8.117, 15.974], [1.661, 2.189, 13.643], [5.204, 4.97, 11.849], [3.833, 3.024, 15.641], [6.732, 1.312, 19.8], [1.436, 1.484, 17.002], [3.167, 1.825, 16.451], [9.042, 8.586, 12.745], [8.266, 2.303, 15.644], [6.28, 2.803, 17.567], [2.503, 7.272, 13.892], [8.912, 10.344, 15.242], [7.968, 9.735, 16.679], [7.955, 6.303, 16.508]]}, "structure_after_r2SCAN": {"cell_angstrom": [10.5, 10.5, 29.0], "elements": "Si O Si O Si O Si Si O O O Si O Si O O O Si O O O O Si O Si O O O O Si O O O O O O Si Si Si Si Si O O O O O Si O O O O O O O O O Si O O O Si Si O O O Si O Si O O Si Si O O Hf Hf O O Hf O Hf O O O O Hf Hf O Hf O Hf O O Hf O O O O O Hf O Hf O O O O Hf O O O O Hf O O Hf O O Hf Hf O O Hf O Hf Hf O Hf O O O Hf O O O Hf O O O O O O Hf Hf O Al O O O Al O O O O Al O P O Al O O O O P O Al Al", "tags": "0101000011111101111111011001100100101110100001111000001000010100110100101212211221211221122211122111212111112212111122111222121212212212221212221111111111111111111111", "positions_angstrom": [[3.743, 9.258, 7.288], [5.914, 2.689, 10.729], [0.996, 9.025, 6.446], [5.426, 0.364, 10.179], [5.669, 6.847, 7.454], [3.729, 0.395, 7.501], [1.188, 6.043, 6.127], [9.689, 3.949, 5.896], [6.869, 9.08, 11.286], [3.218, 9.384, 11.192], [9.546, 1.769, 13.167], [10.46, 1.451, 9.649], [1.276, 7.964, 10.316], [3.765, 5.568, 11.42], [6.398, 7.084, 8.879], [9.21, 8.738, 9.923], [2.475, 0.644, 13.115], [9.601, 1.553, 14.766], [0.259, 4.719, 10.02], [9.267, 2.043, 10.601], [7.712, 3.572, 12.232], [1.155, 3.192, 12.25], [3.985, 4.706, 6.248], [0.746, 1.744, 15.121], [6.151, 10.473, 11.596], [5.349, 4.508, 5.322], [6.988, 3.467, 7.156], [1.255, 2.438, 9.71], [5.024, 10.366, 12.756], [10.188, 5.199, 8.561], [9.614, 4.097, 7.523], [3.278, 8.615, 13.644], [8.946, 6.193, 8.846], [3.477, 3.138, 6.487], [3.792, 6.867, 10.465], [4.702, 2.614, 8.568], [6.486, 4.078, 11.255], [8.323, 8.394, 11.254], [5.855, 1.738, 9.449], [4.295, 1.884, 7.184], [1.358, 3.712, 10.74], [2.595, 9.152, 6.139], [4.532, 5.652, 7.499], [8.241, 4.316, 5.19], [0.747, 9.041, 8.057], [2.825, 4.449, 10.75], [2.891, 8.182, 10.176], [7.906, 6.836, 11.119], [4.275, 4.364, 16.219], [8.18, 1.117, 6.152], [0.695, 7.567, 5.78], [9.844, 1.242, 8.161], [0.072, 10.287, 5.958], [0.232, 5.026, 5.309], [0.505, 0.028, 10.192], [2.716, 5.594, 5.723], [6.854, 4.629, 6.005], [5.634, 1.477, 6.372], [7.288, 1.22, 8.563], [7.336, 0.955, 12.095], [9.772, 1.103, 6.51], [8.465, 2.11, 12.008], [5.046, 8.304, 6.951], [3.22, 8.6, 8.681], [7.068, 4.751, 9.918], [7.567, 6.249, 9.653], [6.85, 6.189, 6.514], [0.272, 9.037, 9.601], [0.929, 5.877, 7.738], [10.278, 2.436, 5.712], [3.45, 9.973, 12.668], [7.044, 1.832, 7.067], [4.467, 8.38, 19.917], [3.299, 3.193, 21.545], [5.498, 1.417, 18.219], [2.05, 6.684, 23.131], [6.154, 4.939, 23.555], [2.797, 6.673, 15.163], [2.975, 10.227, 19.45], [0.904, 4.935, 23.558], [2.051, 3.187, 23.131], [1.863, 1.264, 19.935], [8.548, 3.186, 21.545], [4.38, 1.291, 19.94], [9.411, 9.981, 17.805], [9.962, 8.435, 22.027], [7.3, 3.187, 23.132], [3.083, 6.213, 12.778], [2.808, 2.935, 19.57], [0.906, 8.435, 23.552], [4.713, 8.439, 22.027], [5.828, 10.188, 21.742], [4.678, 5.266, 19.837], [8.354, 6.599, 19.394], [4.424, 6.818, 17.814], [0.906, 1.437, 23.554], [8.548, 6.69, 21.545], [4.438, 10.118, 17.966], [1.978, 8.459, 19.448], [5.636, 8.424, 18.302], [3.347, 4.94, 23.503], [0.522, 8.699, 18.068], [0.576, 6.683, 21.742], [6.936, 6.753, 17.858], [1.469, 6.604, 17.782], [6.899, 10.289, 17.561], [9.611, 8.382, 14.449], [2.054, 4.865, 19.573], [0.578, 3.187, 21.741], [3.297, 10.186, 21.544], [9.435, 6.434, 17.636], [9.963, 4.935, 22.028], [1.422, 2.888, 17.943], [7.183, 8.545, 19.602], [8.288, 10.336, 19.468], [5.517, 2.718, 14.85], [8.598, 1.44, 23.503], [2.049, 10.185, 23.128], [0.843, 6.358, 15.79], [9.742, 8.331, 19.757], [3.109, 3.262, 14.221], [9.963, 1.438, 22.027], [6.155, 1.437, 23.557], [7.299, 6.688, 23.13], [0.514, 4.77, 18.273], [3.348, 8.437, 23.502], [3.156, 6.639, 19.368], [3.347, 1.439, 23.496], [0.4, 8.406, 16.05], [8.594, 4.938, 23.5], [4.713, 4.938, 22.028], [9.77, 5.029, 19.866], [8.598, 8.438, 23.503], [8.547, 10.189, 21.546], [5.641, 4.817, 17.966], [5.827, 3.188, 21.743], [3.298, 6.688, 21.545], [6.156, 8.44, 23.554], [9.398, 6.482, 14.95], [0.574, 10.186, 21.741], [7.107, 5.054, 16.017], [4.715, 1.437, 22.026], [7.301, 10.188, 23.132], [5.827, 6.689, 21.74], [8.059, 2.915, 19.84], [1.034, 7.405, 13.65], [4.422, 3.17, 18.445], [1.651, 10.453, 17.623], [7.026, 3.339, 15.693], [9.385, 1.593, 19.864], [0.433, 4.574, 16.281], [7.359, 4.494, 19.23], [7.974, 8.296, 15.79], [1.843, 2.222, 13.544], [5.242, 4.99, 11.81], [4.106, 3.101, 15.394], [6.967, 1.484, 19.595], [1.735, 1.558, 16.79], [3.468, 1.894, 16.222], [9.135, 8.729, 12.584], [8.537, 2.498, 15.459], [6.539, 2.877, 17.294], [2.561, 7.256, 13.788], [9.152, 10.49, 15.104], [8.228, 9.876, 16.517], [8.104, 6.48, 16.337]]}, "run_times": ["melt and quench of 2 cells with the learned potential PET-MAD, 64 runs (166 atoms): 2,057 to 5,194 s each on 4 vCPUs (AMD EPYC, Intel Xeon).", "r²SCAN relaxation, 127 runs (166 atoms): 99 to 726 s each on 16 vCPUs (AMD EPYC, Intel Xeon).", "HSE06 single point, 4 runs (166 atoms): 439 to 823 s each on 16 vCPUs (AMD EPYC, Intel Xeon)."]}